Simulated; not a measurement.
{"formula": "Cs5IBr4", "space_group": "I4/mmm", "property": "spin–orbit splittings at the band edges", "method": {"name": "r²SCAN with spin–orbit coupling", "program": "dft", "known_error": "In our tests on 11 semiconductors with no atom heavier than tellurium, r²SCAN's split-off energies were typically 5% under the measured ones (in Carrier and Wei, arXiv:cond-mat/0403409), while its gaps are usually too narrow, and its spin splittings have had only one test against measurement (Sakano et al., arXiv:1205.3005)."}, "notes": ["The bands, and so the gap, were made self-consistent with spin–orbit coupling, with no atom moved.", "The crystal has an inversion, which with time reversal keeps every level twofold, so no band's spins are split.", "The remaining notes are on the crystal's structure and ground state.", "The gap of a halide in r²SCAN+rVV10 is typically 25 to 35% too narrow, by our tests.", "With spin–orbit coupling a gap in r²SCAN+rVV10 is usually too narrow, so it needn't be nearer the real one than the gap without."], "structure": {"cell": {"a": 5.186, "c": 36.552}, "sites": [["Cs", "2a", 0, 0, 0], ["Cs", "4e", 0, 0, 0.2], ["Cs", "4e", 0, 0, 0.3965], ["I", "2b", 0, 0, 0.5], ["Br", "4e", 0, 0, 0.1009], ["Br", "4e", 0, 0, 0.2985]], "relaxed_in": "r²SCAN+rVV10", "starting_structure": "a calculated one from the Alexandria database"}, "values": {"r²SCAN_gap_without_the_coupling_eV": 4.5, "r²SCAN_gap_with_the_coupling_eV": 4.18, "valence_top_at": "Γ", "conduction_bottom_at": "Γ", "valence_spin_splitting_meV": 0, "valence_spin_splitting_coefficient_α_eV_Å": 0, "conduction_spin_splitting_meV": 0, "conduction_spin_splitting_coefficient_α_eV_Å": 0}, "ground_state": {"method": "r²SCAN+rVV10", "program": "dft", "energy_above_hull_meV_per_atom": 51, "magnetic_order": "none"}, "notes_on_the_results": {"notes": ["Without the coupling, neither edge is a threefold level that lies clear of the other bands, so no split-off energy is given."]}, "run_times": {"this_property": ["r²SCAN single point, 2 runs (10 atoms): 13 s (25 k-points) and 31 s (81 k-points) on 4 vCPUs (Intel Xeon).", "r²SCAN single point with band energies, 2 runs (10 atoms, 25 k-points): 20 s (bands at 3 k-points) and 42 s (bands at 29 k-points) on 4 vCPUs (Intel Xeon).", "r²SCAN+SOC single point with band energies (10 atoms, 25 k-points, with a search for the band edges over many further k-points): 15 s on 16 vCPUs (Intel Xeon).", "Together these used 11 vCPU-minutes."]}}